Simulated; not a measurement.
{"material": "La₂Sb on GaAs(001)", "family": "metallic compounds on III–V and II–VI semiconductors", "design": {"semiconductor": "GaAs", "face": "(001)", "contact": "La2Sb"}, "name": "La₂Sb on GaAs(001)", "semiconductor": "GaAs", "semiconductor_face": "(001)", "contact": "La2Sb", "contact_structure": "relaxed from COD 2106121", "contact_space_group": "I4/mmm", "spin": "none, so any magnetic order is left out", "terminating_element": null, "segregated_element": null, "method": "Periodic cells of alternating semiconductor and contact, each with two interfaces and its own orientation of the contact, which takes the strain. The learned potential PET-MAD chose each cell's endings and arrangement. Our DFT code then relaxed all but the semiconductor's middle in r²SCAN (PAW, 480 eV). A barrier joins r²SCAN's Fermi level to the bulk's HSE06 band edges through the electrostatic potential in that middle, with spin–orbit coupling in the valence edge. It and the interface energy are means of the cell's two interfaces. The interface energy is against the bulk semiconductor and the strained contact, whose strain energy is the learned potential's, at the chemical potentials given, which are in the middle of any range that is left free, and against the pure element for any added atoms. That with no reservoir has each cell at the potentials that favour it least, of those that the two crystals allow. A relaxation has settled once its forces are under 0.12 eV/Å and the next step promises under 0.03 eV, or once they are under 0.35 eV/Å and two steps have gained under 0.03 eV.", "check_against_measurements": {"summary": "This method failed its comparison with measurements on such contacts. Against 47 published barriers of cleanly laid contacts on III–V crystals, nearly all pure metals and two on an antimony-covered face, it was 0.30 eV off (root mean square), and 0.19 eV too low on average. The difference between two contacts on one crystal was 0.22 eV off, which is worse than the 0.17 eV of predicting none, though the difference between two semiconductors under one metal did beat that. These compounds, the ordered alloys and interface energies are unchecked. So these values are this method's, and aren't known to be a real contact's.", "properties": {}}, "notes": ["arsenic's chemical potential is against its layers as r²SCAN relaxed them, which lie much further apart than in grey arsenic", "every interface is clean and at 0 K; the search lets the outer 3 to 4 Å of each crystal mix, which for a reactive metal can take up most or all of the contact, as that may be only 11 Å thick", "the search is short and can miss the lowest arrangement, and the barriers have no image lowering or band bending", "the k-mesh is shifted to leave out the zone's centre, so states at a band's very edge aren't sampled; a negative barrier means that the Fermi level lies in the band, and its size is rough", "VASP supplied the band edges' small steps from the k-mesh to the true extrema, and the spin–orbit shift"], "caution": "Some of these results are doubtful; see the notes after them.", "electron_barrier_eV": -0.17, "hole_barrier_eV": 1.39, "hse06_band_gap_eV": 1.23, "interface_energy_J_per_m2": -1.17, "interface_energy_with_no_reservoir_J_per_m2": -0.14, "values_are": "means over the cells", "cells_without_a_result": 0, "barrier_standard_error_eV": 0.14, "barrier_standard_error_is": "from the 0.14 eV by which such a contact's cells usually scatter", "chemical_potentials_against_the_elements_eV": {"Ga": -0.45, "As": -0.45, "La": -0.81, "Sb": -1.62}, "cells": [{"contact_face": "(001)", "contact_strains_percent": [-3.6, -3.7], "area_angstrom2": 80.4, "formula": "As44Ga39La26Sb8", "electron_barrier_eV": -0.17, "hole_barrier_eV": 1.39, "interface_energy_J_per_m2": -1.17, "rough_electron_barriers_at_the_semiconductors_upper_and_lower_faces_from_the_field_in_its_middle_eV": [-0.28, -0.05], "k_mesh": [4, 4, 1], "largest_force_eV_per_angstrom": 0.108, "relaxation_settled": true, "thickest_mixed_layer_angstrom": 2.3, "contact_atoms": 34, "contact_atoms_over_3.6_angstrom_from_the_semiconductors": 15, "structure_from_the_learned_potential": {"lattice_angstrom": [[4.01, 8.019, 0.0], [-8.019, 4.01, 0.0], [-0.358, -2.611, 36.723]], "species": ["La", "La", "La", "La", "Ga", "As", "As", "As", "As", "La", "La", "La", "La", "La", "Ga", "Ga", "Ga", "Ga", "As", "As", "As", "As", "As", "Ga", "Ga", "Ga", "Ga", "Ga", "As", "As", "As", "As", "As", "Ga", "Ga", "Ga", "Ga", "Ga", "As", "As", "As", "As", "As", "Ga", "Ga", "Ga", "Ga", "Ga", "As", "As", "As", "As", "As", "Ga", "Ga", "Ga", "Ga", "Ga", "As", "As", "As", "As", "As", "Ga", "Ga", "Ga", "Ga", "Ga", "As", "As", "As", "As", "As", "Ga", "Ga", "Ga", "Ga", "Ga", "As", "As", "As", "As", "As", "Ga", "Ga", "Ga", "Ga", "La", "La", "La", "La", "La", "As", "As", "As", "As", "As", "La", "La", "La", "La", "Sb", "Sb", "Sb", "Sb", "La", "La", "La", "La", "La", "La", "La", "La", "Sb", "Sb", "Sb", "Sb"], "cartesian_positions_angstrom": [[0.136, 6.45, -15.045], [-2.043, 2.539, -14.943], [-5.875, 4.427, -14.714], [-3.846, 8.572, -14.583], [-2.217, 5.913, -12.981], [-2.152, 10.173, -12.531], [2.031, 5.986, -12.404], [-2.138, 1.904, -12.065], [-5.784, 5.983, -12.067], [0.035, 3.912, -12.031], [-0.34, 8.035, -11.738], [-4.085, 11.906, -11.31], [-4.033, 3.908, -10.943], [-4.009, 8.074, -10.834], [-1.564, 5.905, -9.962], [1.186, 5.998, -9.928], [-1.328, 2.082, -9.679], [-6.666, 6.055, -9.674], [-1.861, 8.078, -8.712], [-6.108, 3.887, -8.656], [2.017, 7.974, -8.587], [1.978, 4.096, -8.496], [-2.021, 4.032, -8.426], [-3.862, 8.014, -7.17], [-0.015, 8.056, -7.113], [-3.989, 11.945, -7.082], [-4.154, 4.025, -7.094], [-0.005, 4.024, -6.967], [-4.018, 2.021, -5.692], [-4.014, 6.034, -5.72], [-3.998, 9.971, -5.686], [-0.004, 1.955, -5.685], [0.005, 6.064, -5.668], [2.005, 6.015, -4.253], [-2.005, 2.005, -4.253], [-2.005, 6.015, -4.253], [-2.005, 10.024, -4.253], [-6.015, 6.015, -4.253], [2.005, 8.019, -2.835], [-2.005, 4.01, -2.835], [-2.005, 8.019, -2.835], [-6.015, 4.01, -2.835], [2.005, 4.01, -2.835], [-4.01, 8.019, -1.418], [4.01, 8.019, -1.418], [0.0, 4.01, -1.418], [0.0, 8.019, -1.418], [-4.01, 4.01, -1.418], [-4.01, 10.024, 0.0], [0.0, 2.005, 0.0], [0.0, 6.015, 0.0], [-4.01, 2.005, 0.0], [-4.01, 6.015, 0.0], [-2.005, 6.015, 1.418], [-2.005, 10.024, 1.418], [-6.015, 6.015, 1.418], [2.005, 6.015, 1.418], [-2.005, 2.005, 1.418], [-2.005, 8.019, 2.835], [-6.015, 4.01, 2.835], [2.005, 4.01, 2.835], [2.005, 8.019, 2.835], [-2.005, 4.01, 2.835], [0.0, 4.01, 4.253], [0.0, 8.019, 4.253], [-4.01, 4.01, 4.253], [-4.01, 8.019, 4.253], [0.0, 0.0, 4.253], [0.046, 6.006, 5.693], [-4.02, 2.0, 5.715], [-4.051, 6.019, 5.676], [-3.979, 10.036, 5.694], [-0.027, 1.998, 5.697], [-2.012, 6.002, 6.983], [-2.025, 1.85, 7.105], [-6.056, 6.006, 7.095], [-1.998, 10.172, 7.13], [2.07, 6.048, 7.108], [-2.052, 8.018, 8.473], [-2.012, 3.973, 8.468], [-5.988, 8.02, 8.608], [-6.083, 4.14, 8.679], [2.117, 7.936, 8.69], [-0.048, 7.386, 9.73], [-0.085, 4.714, 9.729], [-3.927, 4.656, 9.821], [-3.936, 7.298, 9.902], [-2.051, 10.036, 10.845], [-1.944, 1.987, 11.021], [2.14, 5.966, 11.318], [-6.138, 5.828, 11.461], [-1.902, 6.085, 12.042], [0.032, 3.931, 12.142], [0.051, 8.241, 12.171], [-4.023, 3.859, 12.268], [-4.024, 8.021, 12.393], [-4.056, 11.868, 12.512], [-2.357, 9.991, 14.553], [1.768, 7.947, 14.772], [-4.302, 5.899, 14.948], [-0.25, 3.83, 15.026], [-3.342, 2.867, 15.86], [-7.265, 4.911, 15.957], [-1.318, 6.873, 15.717], [-5.294, 8.96, 15.852], [-5.321, 4.019, 18.411], [-1.407, 1.839, 18.364], [-3.366, 7.865, 18.34], [0.701, 6.02, 18.3], [-0.307, 8.857, 18.281], [-4.105, 10.821, 18.368], [-2.126, 4.802, 18.323], [-6.248, 6.911, 18.463], [-3.356, 2.932, 20.787], [-7.351, 4.839, 20.957], [-1.285, 6.85, 20.782], [-5.223, 8.972, 20.883]]}, "structure_relaxed_in_r2scan": {"lattice_angstrom": [[4.01, 8.019, 0.0], [-8.019, 4.01, 0.0], [-0.537, -2.72, 36.746]], "species": ["La", "La", "La", "La", "Ga", "As", "As", "As", "As", "La", "La", "La", "La", "La", "Ga", "Ga", "Ga", "Ga", "As", "As", "As", "As", "As", "Ga", "Ga", "Ga", "Ga", "Ga", "As", "As", "As", "As", "As", "Ga", "Ga", "Ga", "Ga", "Ga", "As", "As", "As", "As", "As", "Ga", "Ga", "Ga", "Ga", "Ga", "As", "As", "As", "As", "As", "Ga", "Ga", "Ga", "Ga", "Ga", "As", "As", "As", "As", "As", "Ga", "Ga", "Ga", "Ga", "Ga", "As", "As", "As", "As", "As", "Ga", "Ga", "Ga", "Ga", "Ga", "As", "As", "As", "As", "As", "Ga", "Ga", "Ga", "Ga", "La", "La", "La", "La", "La", "As", "As", "As", "As", "As", "La", "La", "La", "La", "Sb", "Sb", "Sb", "Sb", "La", "La", "La", "La", "La", "La", "La", "La", "Sb", "Sb", "Sb", "Sb"], "cartesian_positions_angstrom": [[0.322, 6.532, -15.088], [-1.834, 2.643, -14.934], [-5.667, 4.511, -14.706], [-3.664, 8.651, -14.765], [-2.35, 5.803, -13.312], [-2.098, 10.18, -12.556], [2.065, 5.925, -12.356], [-2.184, 1.856, -11.996], [-5.909, 6.006, -11.969], [-0.065, 3.97, -11.994], [-0.389, 7.921, -11.924], [-4.058, 11.902, -11.351], [-4.042, 3.926, -11.005], [-3.98, 8.026, -10.984], [-1.619, 5.955, -9.874], [1.164, 6.01, -9.879], [-1.34, 2.064, -9.619], [-6.7, 6.059, -9.593], [-1.904, 8.152, -8.69], [-6.098, 3.859, -8.622], [2.025, 7.959, -8.529], [1.992, 4.11, -8.482], [-2.019, 4.03, -8.379], [-3.866, 8.007, -7.164], [-0.032, 8.076, -7.132], [-3.984, 11.927, -7.074], [-4.149, 4.032, -7.093], [0.013, 4.033, -6.96], [-4.021, 2.026, -5.673], [-4.016, 6.033, -5.694], [-3.997, 9.961, -5.655], [0.003, 1.954, -5.669], [-0.0, 6.083, -5.656], [2.005, 6.015, -4.253], [-2.005, 2.005, -4.253], [-2.005, 6.015, -4.253], [-2.005, 10.024, -4.253], [-6.015, 6.015, -4.253], [2.005, 8.019, -2.835], [-2.005, 4.01, -2.835], [-2.005, 8.019, -2.835], [-6.015, 4.01, -2.835], [2.005, 4.01, -2.835], [-4.01, 8.019, -1.418], [4.01, 8.019, -1.418], [0.0, 4.01, -1.418], [0.0, 8.019, -1.418], [-4.01, 4.01, -1.418], [-4.01, 10.024, 0.0], [0.0, 2.005, 0.0], [0.0, 6.015, 0.0], [-4.01, 2.005, 0.0], [-4.01, 6.015, 0.0], [-2.005, 6.015, 1.418], [-2.005, 10.024, 1.418], [-6.015, 6.015, 1.418], [2.005, 6.015, 1.418], [-2.005, 2.005, 1.418], [-2.005, 8.019, 2.835], [-6.015, 4.01, 2.835], [2.005, 4.01, 2.835], [2.005, 8.019, 2.835], [-2.005, 4.01, 2.835], [0.0, 4.01, 4.253], [0.0, 8.019, 4.253], [-4.01, 4.01, 4.253], [-4.01, 8.019, 4.253], [0.0, 0.0, 4.253], [0.07, 6.009, 5.667], [-4.017, 2.002, 5.688], [-4.077, 6.02, 5.664], [-3.965, 10.038, 5.67], [-0.033, 1.992, 5.678], [-2.006, 6.011, 6.935], [-2.031, 1.834, 7.105], [-6.085, 6.011, 7.126], [-1.985, 10.173, 7.126], [2.092, 6.007, 7.114], [-2.041, 8.019, 8.407], [-1.994, 3.984, 8.38], [-5.98, 8.015, 8.608], [-6.123, 4.117, 8.661], [2.135, 7.912, 8.643], [-0.088, 7.362, 9.693], [-0.122, 4.735, 9.696], [-3.889, 4.649, 9.728], [-3.851, 7.254, 9.865], [-2.012, 10.023, 10.859], [-1.899, 1.94, 10.946], [2.186, 5.962, 11.277], [-6.111, 5.796, 11.448], [-1.849, 6.048, 12.313], [0.069, 3.888, 12.052], [0.102, 8.198, 12.104], [-3.96, 3.821, 12.138], [-3.988, 8.008, 12.292], [-4.003, 11.839, 12.488], [-2.32, 9.935, 14.607], [1.824, 7.898, 14.756], [-4.301, 5.87, 14.884], [-0.204, 3.797, 14.993], [-3.281, 2.829, 15.798], [-7.212, 4.871, 15.901], [-1.256, 6.844, 15.685], [-5.239, 8.9, 15.834], [-5.27, 3.843, 18.346], [-1.233, 1.821, 18.328], [-3.208, 7.868, 18.312], [0.778, 5.877, 18.307], [-0.302, 8.862, 18.248], [-4.26, 10.899, 18.342], [-2.287, 4.91, 18.263], [-6.252, 6.874, 18.428], [-3.286, 2.886, 20.709], [-7.294, 4.802, 20.93], [-1.233, 6.825, 20.793], [-5.185, 8.935, 20.874]]}}], "notes_on_the_results": {"notes": ["in cell 1 the two interfaces together are rich in the semiconductor's anions, as the search could choose among a face's endings and add atoms; a real contact with fewer to draw on could have another barrier", "at electron barriers under 0.23 eV the Fermi level is inside r²SCAN's own conduction band, whose electrons may hold the barrier up", "in its cell the two crystals have mixed, so the interface isn't abrupt: the barrier there is that of the mixed layer found, and not of the contact's own crystal and face, and the interface energy includes the heat of that reaction, as far as this thin cell and short search let it go", "the search could add or remove atoms at the chemical potentials given, as if from a reservoir, and the interface energy includes what that gained; had the two crystals been their only source, with pure elements left over, the same cells would give −0.14 J/m², or less if those elements reacted in turn", "the calculated gap is 0.2 to 0.4 eV narrower than the measured one"]}, "run_times": ["structure search with the learned potential PET-MAD (117 atoms): 582 s on 16 vCPUs (AMD EPYC).", "r²SCAN relaxation in our DFT code (117 atoms): 416 s on 16 vCPUs (AMD EPYC).", "r²SCAN single point in our DFT code (117 atoms): 2,695 s on 16 vCPUs (Intel Xeon)."]}